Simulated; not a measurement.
{"formula": "NbV6Sn6", "space_group": "P6/mmm", "property": "orbital make-up of the electronic states", "method": {"name": "r²SCAN, with Löwdin's projections of the states", "program": "our DFT code", "known_error": "In our tests on 61 crystals, our DFT code and VASP agreed within 0.05 eV on a centre and 1 point on a share nine times in ten, but another choice of orbitals often changes a share by 10 to 60% of itself, and typically moves a centre by 0.1 eV, or by 0.3 for an early metal's d and 0.7 for a metal's p."}, "notes": ["Our DFT code projects the states on free atoms' orbitals, made orthogonal by Löwdin's method, and our own script averages over energy, so counts and shares are approximate.", "A shell's centre is the mean energy of the middle 80% of its filled states, over all its element's atoms, and its marks are the means around their 10% and 90% points. Its count includes its share of the bonds, so a formally empty shell has one too.", "Energies are from the Fermi level, and states are counted down to −17 eV. A shell may have gaps between its marks, so its centre is a mean and needn't be a level. Weight in a distant band can pull a mark far out, and the centre too.", "Densities of states are of both spins, and are converged to about 5%, except beside narrow peaks and in dips. Those at the Fermi level are averaged over about 0.1 eV, so beside a steep edge they take in its tail.", "The rest of the states lies in shells that aren't named, such as most elements' outer s, or in no orbital, as between the atoms. Most metals' empty p shells aren't projected on, so their neighbours' counts and shares take in part of that weight.", "These states are calculated without spin–orbit coupling, which would split Sn 5p.", "The remaining notes are on the crystal's structure and ground state.", "r²SCAN puts grey tin, the reference for Sn, about 0.1 eV per atom too far below white tin, the metal (against the real difference in Mehl et al., arXiv:2010.07168). So a metal's formation energy can be about 0.1 eV too high for each Sn atom, as our fit to measured intermetallics also finds, with a wide scatter. That changes its energy above the hull only where elemental Sn is a competing phase.", "r²SCAN can give a metal moments that are too large, or that the real one lacks, and can choose the wrong order."], "caution": "The crystal's structure or ground state is in some doubt; see the notes after the results.", "structure": {"cell": {"a": 5.416, "c": 9.266}, "sites": [["Nb", "1a", 0, 0, 0], ["V", "6i", 0.5, 0, 0.2479], ["Sn", "2c", "1/3", "2/3", 0], ["Sn", "2d", "1/3", "2/3", 0.5], ["Sn", "2e", 0, 0, 0.3077]], "relaxed_in": "r²SCAN", "starting_structure": "a guess, made by putting other elements into another crystal's structure, and relaxing or resizing it with learned potentials"}, "values": {"filled_shells": {"Nb 4d": {"electrons_per_atom": 4.5, "centre_eV": -2.0, "lower_mark_eV": -5.6, "upper_mark_eV": -0.5}, "V 3d": {"electrons_per_atom": 4.0, "centre_eV": -1.82, "lower_mark_eV": -4.0, "upper_mark_eV": -0.6}, "Sn 5s": {"electrons_per_atom": 1.4, "centre_eV": -8.01, "lower_mark_eV": -10.2, "upper_mark_eV": -4.0}, "Sn 5p": {"electrons_per_atom": 2.9, "centre_eV": -3.37, "lower_mark_eV": -6.9, "upper_mark_eV": -1.4}}, "states_at_the_fermi_level_per_eV_per_atom": 0.42, "mean_states_per_eV_per_atom_in_ranges_from_the_fermi_level": {"−1.5 to 0 eV": 0.72, "−0.3 to 0 eV": 0.37, "0 to 0.3 eV": 0.62, "0 to 1.5 eV": 1.07}, "shares_at_the_fermi_level_percent": {"V 3d": 75, "Nb 4d": 12, "Sn 5p": 8, "Sn 5s": 1, "the rest": 4}, "states_at_the_fermi_level_per_eV_per_atom_of_its_element": {"Nb 4d": 0.66, "V 3d": 0.68, "Sn 5s": 0.009, "Sn 5p": 0.07}}, "ground_state": {"method": "r²SCAN", "program": "our DFT code", "energy_above_hull_meV_per_atom": 14, "magnetic_order": "ferrimagnetic"}, "notes_on_the_results": {"notes": ["Within 1.5 eV of the Fermi level the density of states, per eV and atom and averaged over about 0.1 eV, is highest (1.54) at +1.15 eV. Within 1.5 eV of the Fermi level it is lowest (0.36) at −0.15 eV.", "The remaining notes are on the crystal's structure and ground state.", "In its magnetic order, a distortion strains the crystal by up to 0.3%, which is averaged out in the structure that is given."]}, "run_times": {"this_property": ["Our DFT code, r²SCAN single point with density of states (13 atoms, 256 k-points, 1,372-point k-mesh for the density of states, spin-polarised): 87 s on 16 vCPUs (AMD EPYC)."]}}